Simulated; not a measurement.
{"formula": "AgCu6VMo5O24", "space_group": "P1", "property": "Bader charges", "method": {"name": "r²SCAN+U (U = 3 eV on Cu, 1 eV on V and 2.7 eV on Mo), with Bader's analysis of the density", "program": "our DFT code", "known_error": "In our tests on over 100 crystals, our DFT code's and VASP's mean charges of an element differed by 0.01 e in the median, and by about 0.3 e at most, in perchlorates, where our DFT code's match a calculation with all the electrons."}, "notes": ["Sites are numbered by element in the order of the structure's list, and are given only where an element's atoms differ by 0.05 e or more.", "A Bader charge is not an oxidation state: in a salt it's usually smaller, and in an alloy it also counts how the atoms share the space.", "Our own script averages the atoms' charges, and gives any maximum of the density on a bond between two like atoms of a non-metal or metalloid to those atoms.", "The remaining notes are on the crystal's structure and ground state.", "In our tests on ten oxides and oxychlorides of divalent Cu, the gap in r²SCAN with a U missed measured ones by 0.4 eV on average, and was from 1.0 too narrow to 0.4 too wide.", "r²SCAN+U can choose the wrong magnetic order, or give one to a crystal that really has none.", "Where Cu is beyond divalent, the gap and the moments can be false: r²SCAN with a U gave both to LaCuO₃, whose films are paramagnetic metals (Wang et al., arXiv:2504.07369, 2025)."], "caution": "The crystal's structure or ground state is in some doubt; see the notes after the results.", "structure": {"cell": {"a": 6.76, "b": 8.482, "c": 9.853, "alpha": 102.54, "beta": 103.62, "gamma": 101.24}, "sites": [["Ag", "1a", 0.0184, 0.001, 0.0155], ["Cu", "1a", 0.0603, 0.7168, 0.5341], ["Cu", "1a", 0.2613, 0.7821, 0.2894], ["Cu", "1a", 0.3779, 0.4595, 0.1092], ["Cu", "1a", 0.6249, 0.5512, 0.9054], ["Cu", "1a", 0.7631, 0.2497, 0.7514], ["Cu", "1a", 0.9632, 0.3163, 0.5113], ["V", "1a", 0.1166, 0.5995, 0.8518], ["Mo", "1a", 0.2418, 0.1761, 0.7797], ["Mo", "1a", 0.4139, 0.2418, 0.3966], ["Mo", "1a", 0.6037, 0.7894, 0.6356], ["Mo", "1a", 0.7787, 0.8518, 0.2583], ["Mo", "1a", 0.8995, 0.4192, 0.1748], ["O", "1a", 0.0191, 0.251, 0.6921], ["O", "1a", 0.0936, 0.5911, 0.6743], ["O", "1a", 0.1463, 0.5429, 0.1679], ["O", "1a", 0.1586, 0.7916, 0.9459], ["O", "1a", 0.1916, 0.9679, 0.6925], ["O", "1a", 0.244, 0.1935, 0.9607], ["O", "1a", 0.2439, 0.3029, 0.4956], ["O", "1a", 0.3203, 0.0233, 0.313], ["O", "1a", 0.3356, 0.5214, 0.9273], ["O", "1a", 0.3457, 0.7346, 0.5097], ["O", "1a", 0.4183, 0.3513, 0.2639], ["O", "1a", 0.4977, 0.2743, 0.7759], ["O", "1a", 0.5208, 0.7537, 0.2587], ["O", "1a", 0.5996, 0.6808, 0.7671], ["O", "1a", 0.6695, 0.2918, 0.5216], ["O", "1a", 0.6754, 0.4921, 0.0963], ["O", "1a", 0.6919, 0.0075, 0.7188], ["O", "1a", 0.7773, 0.7312, 0.5381], ["O", "1a", 0.7768, 0.8335, 0.0785], ["O", "1a", 0.8363, 0.0604, 0.3474], ["O", "1a", 0.8648, 0.2181, 0.0758], ["O", "1a", 0.8753, 0.4844, 0.8674], ["O", "1a", 0.9138, 0.4207, 0.3553], ["O", "1a", 0.9953, 0.763, 0.3387]], "relaxed_in": "r²SCAN+U (U = 3 eV on Cu, 1 eV on V and 2.7 eV on Mo)", "starting_structure": "a calculated one from the Materials Project"}, "values": {"mean_charges_e": {"Ag": 0.81, "Cu": 1.34, "V": 2.28, "Mo": 2.78, "O": -1.04}, "charges_of_unlike_sites_e": {"Cu1": 1.35, "Cu2": 1.32, "Cu3": 1.34, "Cu4": 1.33, "Cu5": 1.31, "Cu6": 1.37, "O1": -1.13, "O2": -1.05, "O3": -1.08, "O4": -0.9, "O5": -0.95, "O6": -1.0, "O7": -1.02, "O8": -1.06, "O9": -1.15, "O10": -1.07, "O11": -1.04, "O12": -1.07, "O13": -1.06, "O14": -1.02, "O15": -1.06, "O16": -1.11, "O17": -1.05, "O18": -1.03, "O19": -0.97, "O20": -0.96, "O21": -0.91, "O22": -1.12, "O23": -1.02, "O24": -1.15}, "mean_basin_volumes_Å3": {"Ag": 19.8, "Cu": 9.7, "V": 7.5, "Mo": 10.9, "O": 15.4}}, "ground_state": {"method": "r²SCAN+U", "program": "our DFT code", "energy_above_hull_meV_per_atom": 12, "magnetic_order": "ferrimagnetic", "kind_of_order_is_decided_in_this_method": false}, "notes_on_the_results": {"notes": ["The remaining notes are on the crystal's structure and ground state.", "The magnetic order is undecided, since the lowest states are too close to rank with confidence."]}, "run_times": {"this_property": ["Our DFT code, r²SCAN+U single point with Bader charges (37 atoms, 96 k-points, spin-polarised): 6.3 min on 16 vCPUs (AMD EPYC)."]}}